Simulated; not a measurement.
{"fragment": "O", "formula": "O", "covered_by": "O*, 15 in the cell, or 12.1 a nm²", "face": "tetragonal MoSi₂(112)", "about": "Part of a network of reactions for the thermal atomic layer deposition of MoSi2 on itself. The slab was cut from the crystal at rev-vdW-DF2's lattice (a = 3.215, c = 7.867 Å), and is 8.3 Å thick, with its lowest 57% of atoms held and Si outermost. In rev-vdW-DF2 it had the lowest surface energy of 19 endings of 9 low-index faces that aren't polar, each in its smallest cell, at chemical potentials midway between those of the film's equilibria with its two neighbouring solids. In rev-vdW-DF2's tests of this slab with Cl, CO and an adatom, a finer k-mesh than the energies' moved an energy of adsorption by up to 0.02 eV (1.8%), a wider cell (where the site was the same) by 0.03 eV (2.3%), and more held layers by 0.09 eV (7.4%), where the percentages are of those energies' mean size. Its outer atoms shift off their symmetric places, in patterns that lie within 0.02 eV a cell of one another. The film is taken to be this form of the crystal, though it may grow in another, or be amorphous.", "method": "Plane-wave PAW DFT in our DFT code. rev-vdW-DF2 made the structures and vibrations, from starts that learned potentials proposed, and r²SCAN+rVV10, optB88-vdW and RPBE are single points on those structures. optB88-vdW is close kin to rev-vdW-DF2, so their agreement shows little. RPBE has no dispersion, so it binds large fragments too weakly, to the slab and to each other. A star marks what is adsorbed. Energies are electronic, with no zero-point energy unless they say so. PET-MAD ran with D3 dispersion. The slab is Mo24Si60, with its lowest 48 atoms held, in a cell of 1.24 nm² by 22.5 Å, with a dipole correction. Its k-mesh is 2×2 shifted for structures and 3×3 for energies, which are extrapolated from a Gaussian smearing of 0.2 eV. Each energy had a search for lower electronic states. rev-vdW-DF2's also tested for a magnet, and the other methods have spin only where it found one. In a bond or a structure the slab's atoms are marked (s) and the layer's (l), and z is from the slab's highest atom under the layer alone. Atoms count as bonded within 1.22 times the sum of their covalent radii plus 0.1 Å, and hollows of different stacking aren't told apart. Wavenumbers are with the slab held still, so by the reduced mass the stretch of a bond to one of its atoms is too low, by up to about half where that atom is much the lighter. The layer is held still too, so the stretch of a heavy atom's bond to one of its light atoms can be several times too low. The layer's copies are spectators, and whatever the equation names is added to them. Every structure has that same count, which stay whole on the slab but are arranged anew, and its energy is taken against the layer alone, as its own search arranged it, which needn't be the lowest way. What is added can squeeze the spectators into the rest of a small cell, which can cost more than on a wide face at this coverage. Only a metal atom that is added, bare or in a complex, may bond to spectators, and not if one of its ligands is their like. Any other bond to one counts as another species, and so as another step. Whether such a layer would form, or last at a process's temperature, isn't tested here.", "the_layer_alone_in_rev-vdW-DF2": {"copies_by_their_bonds": {"O to 2 Si": 9, "O to 1 Mo and 2 Si": 6}, "it_rebuilds_the_face": "It moves atoms of the slab by up to about 1.5 Å."}, "known_errors": ["Against 9 binding energies of H, O and small molecules on Ru, Rh and Ir, derived from measurements, the mean absolute error was 0.33 eV (29% of the mean size) in rev-vdW-DF2, 0.49 (43%) in r²SCAN+rVV10, 0.33 (29%) in optB88-vdW and 0.29 (25%) in RPBE. In rev-vdW-DF2, all of them were too strong. RPBE's error is mostly that of NH₃ and two alkanes, which it binds too weakly or not at all. In rev-vdW-DF2, 7 differences between them of over 0.2 eV (0.61 on average) were 25% off, and 100% had the right sign. So rev-vdW-DF2 missed our pass mark (0.2 eV and 25%, with differences under 50% off and 85% right in sign). Trends between faces are barely tested. No measured case had a halogen, a precursor or a large ligand, or was on Mo or a compound.", "That check is of clean faces. Among spectators only two values were checked, water's binding among O on Ru and CO's barrier to burning among O on Rh (with 0.44 of a layer, against the measured 0.5), and the mean absolute error was 0.18 eV (20% of the mean size) in rev-vdW-DF2, 0.33 (37%) in r²SCAN+rVV10, 0.18 (21%) in optB88-vdW and 0.27 (30%) in RPBE. These are too few for a pass.", "A lower arrangement may exist. A fragment that is no step's reactant has seldom had such a start.", "Of 161 random states and tops on covered faces, a search twice as long from another seed found one lower by over 0.1 eV for 29 (18%), by 1.12 eV at most, and only a higher one for 25. It found one for 1 of the 2 that had none.", "In 14 random cases with no spin in the narrower cells, VASP's r²SCAN+rVV10 gave the saddles' heights over their two ends within 0.008 eV of this program's on average (1.0% of their mean size), and 0.04 eV at worst."], "search": "The learned potential PET-MAD relaxed 56 starts, and then 32 changes to the lowest. Some were set aside, as one of the slab's atoms left its site (7 starts). Another learned potential relaxed the lowest again. DFT relaxed 5 of the proposed structures.", "reaction": "H2O(g) → O* + H2(g)", "its_energy_eV": {"covered": {"rev-vdW-DF2": -0.67, "r²SCAN+rVV10": -0.99, "optB88-vdW": -0.73, "RPBE": -0.31, "range": "0.68 eV, 101% of their mean size (0.32 eV without RPBE)", "signs": "agree"}, "clean": {"rev-vdW-DF2": -0.89, "r²SCAN+rVV10": -0.9, "optB88-vdW": -1.02, "RPBE": -0.46}}, "rise_from_the_clean_face_eV": {"rev-vdW-DF2": 0.22, "r²SCAN+rVV10": -0.1, "optB88-vdW": 0.29, "RPBE": 0.15, "range": "0.39 eV, 205% of their mean size (0.39 eV without RPBE)", "signs": "differ"}, "in_rev-vdW-DF2": {"bonded": "O to 1 Mo and 2 Si", "bonded_on_the_clean_face": "O to 1 Mo and 2 Si", "bonds_to_the_slab_Å": {"O1–Si(s)": [1.67, 1.72], "O1–Mo(s)": [2.46]}, "bader_charge_e": -1.59, "work_function_eV": {"the_layer_alone": 5.82, "with_it": 6.0}, "wavenumbers_cm-1": "275 415 753", "to_the_nearest_spectators_Å": ["O1–O(l) 2.51", "O1–O(l) 2.67", "O1–O(l) 3.60"], "structure_Å": "O1 0.00 0.00 -0.28; Mo(s) -1.84 -0.21 -1.90; Si(s) 0.68 -1.17 -1.25; Si(s) 0.39 1.68 -0.19; O(l) -1.18 2.18 0.15; O(l) 1.68 1.70 0.91; O(l) -3.45 0.92 -0.78"}, "notes_on_the_results": {"doubts": ["O*, with the layer, moves an atom of the slab by about 1.58 Å, so it doesn't simply lie on the face as that was cut."]}, "run_times": ["a search for a fragment's layers with the learned potential PET-MAD (105 atoms): 2,355 s on 16 vCPUs (AMD EPYC).", "anneals by molecular dynamics, and relaxations with a learned potential, and not DFT (99 atoms): 109 s on one shared H100.", "relaxations with a learned potential, and not DFT, 2 runs (99 to 100 atoms): 1 s each on one shared H100.", "rev-vdW-DF2 relaxation of a slab in our DFT code, 10 runs (99 to 100 atoms): 45 to 161 s each on 16 vCPUs (AMD EPYC, Intel Xeon).", "rev-vdW-DF2 single point on a slab in our DFT code, with a search for lower electronic states, 4 runs (99 to 100 atoms): 75 to 729 s each on 16 vCPUs (AMD EPYC, Intel Xeon).", "a search for a fragment's poses with the learned potential PET-MAD (85 atoms): 87 s on 16 vCPUs (AMD EPYC).", "a search for a fragment's poses among spectators with the learned potential PET-MAD (100 atoms): 759 s on 16 vCPUs (Intel Xeon).", "r²SCAN+rVV10 single point on a slab in our DFT code, with a search for lower electronic states, 2 runs (99 to 100 atoms): 102 to 105 s each on 16 vCPUs (AMD EPYC).", "optB88-vdW single point on a slab in our DFT code, with a search for lower electronic states, 2 runs (99 to 100 atoms): 34 to 37 s each on 16 vCPUs (AMD EPYC).", "RPBE single point on a slab in our DFT code, with a search for lower electronic states, 2 runs (99 to 100 atoms): 42 to 48 s each on 16 vCPUs (Intel Xeon).", "rev-vdW-DF2 force constants of an adsorbate by finite differences in our DFT code (100 atoms): 94 s on 16 vCPUs (Intel Xeon)."]}